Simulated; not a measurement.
{"material": "amorphous Ta₀.₆Ga₀.₄O₂.₁ on 4H-SiC", "family": "amorphous insulators on GaN and silicon carbide", "design": {"channel": "4H-SiC", "host": "Ta", "guest": "Ga", "share": 0.4, "nitrogen": 0}, "what": "one periodic stack of amorphous Ta₀.₆Ga₀.₄O₂.₁ and 4H-SiC(0001), with two interfaces", "formula": "Ga12Ta18C120H24O75Si120", "method": "Quenched from the melt with the learned potential PET-MAD, and partly relaxed in r²SCAN with the channel's inner planes held. The barriers use this stack's line-up, HSE06 edges for the channel, and dielectric-dependent PBE0 edges for the vibrating glass. The channel is two mirrored halves, whose backs are capped with hydrogen and face each other across a gap.", "check_against_measurements": {"summary": "Barriers for holes were compared with 18 photoemission values from three groups, mostly of simple oxides on GaN. A change of insulator within one group's values was 0.63 eV off, against 1.03 eV for predicting no change, but among the metal oxides alone it was hardly better than predicting no change. Barriers for electrons failed the same check (1.6 eV off, no better than no change), and oxynitrides, the interface's own dipole and the other properties are unchecked.", "properties": {"barrier for holes": {"bar": "missed, with an error in a change of 0.63 eV, where 0.5 was allowed and predicting no change gives 1.03", "least_change_taken_as_resolved": "0.65 eV"}}, "failed": {"barrier for electrons": "an error in a change of 1.63 eV, against a bar of 0.50 and 1.60 for predicting no change"}}, "known_limit": "Against 12 measured cases on GaN and SiC, ten of this method's conduction edges were within about 0.8 eV, as often high as low. MgO's was about 3 eV too low, and that of an oxide of Al and Ti 1.5 eV too high. So a change in the barrier for electrons between insulators was no better than predicting none.", "caveats": ["By our own rule, a cell is partly crystallised if its cations' strongest Bragg peak is over half a perfect crystal's. Glassy ones have 0.15 to 0.4 of it, and some lie between.", "The hybrid's gaps of these glasses can miss those of real films by about 2 eV either way. Silica's is 9.9 eV against a measured 8.9 (Afanas'ev and Stesmans, 2000), and MgO's barriers on GaN are 2.3 eV for holes and 0.1 for electrons, against a measured 1.2 and 2.8 (Supardan and colleagues, 2019)."], "quench_ps": 13.8, "partly_crystallised": false, "strongest_bragg_peak_of_the_cations": 0.274, "barriers_ev": {"electrons": 0.53, "holes": 2.39}, "r2scan_gap_at_one_k_point_ev": 1.6, "largest_force_left_ev_angstrom": 0.068, "structure_from_learned_potential": {"lattice_angstrom": [[9.228, 5.328, 0.0], [-9.228, 5.328, 0.0], [0.0, 0.0, 45.91]], "sites_fractional": [["Si", 0.0012, 0.5065, 0.5988], ["Si", 0.1686, 0.8333, 0.5974], ["Si", 0.0039, 0.0104, 0.6006], ["Si", 0.174, 0.3392, 0.5971], ["Si", 0.3342, 0.6674, 0.5956], ["Si", 0.3321, 0.1623, 0.5962], ["Si", 0.5019, 0.505, 0.5957], ["Si", 0.6695, 0.835, 0.5962], ["Si", 0.5008, 0.9995, 0.5961], ["Si", 0.6665, 0.3344, 0.5972], ["Si", 0.8301, 0.6674, 0.5972], ["Si", 0.8326, 0.1662, 0.5982], ["C", 0.167, 0.6683, 0.5828], ["C", 0.3332, 0.9986, 0.5824], ["C", 0.1686, 0.1696, 0.5837], ["C", 0.3352, 0.5022, 0.5818], ["C", 0.5024, 0.8338, 0.5827], ["C", 0.4989, 0.3334, 0.5838], ["C", 0.6677, 0.6691, 0.5818], ["C", 0.8366, 0.0027, 0.5837], ["C", 0.6684, 0.1689, 0.5834], ["C", 0.8329, 0.5013, 0.5837], ["C", 0.0012, 0.838, 0.5857], ["C", 0.0019, 0.3363, 0.5855], ["Si", 0.1663, 0.6669, 0.5421], ["Si", 0.3329, 0.9994, 0.5418], ["Si", 0.1663, 0.1667, 0.5425], ["Si", 0.3334, 0.5001, 0.5415], ["Si", 0.5005, 0.8333, 0.5419], ["Si", 0.4997, 0.3332, 0.5423], ["Si", 0.6669, 0.6673, 0.5416], ["Si", 0.8344, 0.0005, 0.5426], ["Si", 0.6673, 0.1673, 0.5423], ["Si", 0.8333, 0.5001, 0.5425], ["Si", 0.0001, 0.8347, 0.5433], ["Si", 0.0002, 0.3339, 0.5432], ["C", 0.1667, 0.5, 0.5285], ["C", 0.3333, 0.8333, 0.5285], ["C", 0.1667, 1.0, 0.5285], ["C", 0.3333, 0.3333, 0.5285], ["C", 0.5, 0.6667, 0.5285], ["C", 0.5, 0.1667, 0.5285], ["C", 0.6667, 0.5, 0.5285], ["C", 0.8333, 0.8333, 0.5285], ["C", 0.6667, 1.0, 0.5285], ["C", 0.8333, 0.3333, 0.5285], ["C", 0.0, 0.6667, 0.5285], ["C", 0.0, 0.1667, 0.5285], ["Si", 0.1667, 0.5, 0.4872], ["Si", 0.3333, 0.8333, 0.4872], ["Si", 0.1667, 1.0, 0.4872], ["Si", 0.3333, 0.3333, 0.4872], ["Si", 0.5, 0.6667, 0.4872], ["Si", 0.5, 0.1667, 0.4872], ["Si", 0.6667, 0.5, 0.4872], ["Si", 0.8333, 0.8333, 0.4872], ["Si", 0.6667, 1.0, 0.4872], ["Si", 0.8333, 0.3333, 0.4872], ["Si", 0.0, 0.6667, 0.4872], ["Si", 0.0, 0.1667, 0.4872], ["C", 0.1667, 0.6667, 0.4735], ["C", 0.3333, 0.0, 0.4735], ["C", 0.1667, 0.1667, 0.4735], ["C", 0.3333, 0.5, 0.4735], ["C", 0.5, 0.8333, 0.4735], ["C", 0.5, 0.3333, 0.4735], ["C", 0.6667, 0.6667, 0.4735], ["C", 0.8333, 0.0, 0.4735], ["C", 0.6667, 0.1667, 0.4735], ["C", 0.8333, 0.5, 0.4735], ["C", 0.0, 0.8333, 0.4735], ["C", 0.0, 0.3333, 0.4735], ["Si", 0.1667, 0.6667, 0.4324], ["Si", 0.3333, 0.0, 0.4324], ["Si", 0.1667, 0.1667, 0.4324], ["Si", 0.3333, 0.5, 0.4324], ["Si", 0.5, 0.8333, 0.4324], ["Si", 0.5, 0.3333, 0.4324], ["Si", 0.6667, 0.6667, 0.4324], ["Si", 0.8333, 0.0, 0.4324], ["Si", 0.6667, 0.1667, 0.4324], ["Si", 0.8333, 0.5, 0.4324], ["Si", 0.0, 0.8333, 0.4324], ["Si", 0.0, 0.3333, 0.4324], ["C", 1.0, 0.5, 0.4188], ["C", 0.1667, 0.8333, 0.4188], ["C", 0.0, 0.0, 0.4188], ["C", 0.1667, 0.3333, 0.4188], ["C", 0.3333, 0.6667, 0.4188], ["C", 0.3333, 0.1667, 0.4188], ["C", 0.5, 0.5, 0.4188], ["C", 0.6667, 0.8333, 0.4188], ["C", 0.5, 1.0, 0.4188], ["C", 0.6667, 0.3333, 0.4188], ["C", 0.8333, 0.6667, 0.4188], ["C", 0.8333, 0.1667, 0.4188], ["Si", 1.0, 0.5, 0.3775], ["Si", 0.1667, 0.8333, 0.3775], ["Si", 0.0, 0.0, 0.3775], ["Si", 0.1667, 0.3333, 0.3775], ["Si", 0.3333, 0.6667, 0.3775], ["Si", 0.3333, 0.1667, 0.3775], ["Si", 0.5, 0.5, 0.3775], ["Si", 0.6667, 0.8333, 0.3775], ["Si", 0.5, 1.0, 0.3775], ["Si", 0.6667, 0.3333, 0.3775], ["Si", 0.8333, 0.6667, 0.3775], ["Si", 0.8333, 0.1667, 0.3775], ["C", 0.1667, 0.6667, 0.3638], ["C", 0.3333, 0.0, 0.3638], ["C", 0.1667, 0.1667, 0.3638], ["C", 0.3333, 0.5, 0.3638], ["C", 0.5, 0.8333, 0.3638], ["C", 0.5, 0.3333, 0.3638], ["C", 0.6667, 0.6667, 0.3638], ["C", 0.8333, 0.0, 0.3638], ["C", 0.6667, 0.1667, 0.3638], ["C", 0.8333, 0.5, 0.3638], ["C", 0.0, 0.8333, 0.3638], ["C", 0.0, 0.3333, 0.3638], ["H", 0.1667, 0.6667, 0.3405], ["H", 0.3333, 0.0, 0.3405], ["H", 0.1667, 0.1667, 0.3405], ["H", 0.3333, 0.5, 0.3405], ["H", 0.5, 0.8333, 0.3405], ["H", 0.5, 0.3333, 0.3405], ["H", 0.6667, 0.6667, 0.3405], ["H", 0.8333, 0.0, 0.3405], ["H", 0.6667, 0.1667, 0.3405], ["H", 0.8333, 0.5, 0.3405], ["H", 0.0, 0.8333, 0.3405], ["H", 0.0, 0.3333, 0.3405], ["Si", 0.0074, 0.5065, 0.9984], ["Si", 0.168, 0.8356, 0.001], ["Si", 0.0067, 0.0034, 0.0012], ["Si", 0.1687, 0.3364, 0.0004], ["Si", 0.3376, 0.674, 0.0003], ["Si", 0.3373, 0.1727, 0.0015], ["Si", 0.5048, 0.5054, 0.0009], ["Si", 0.6681, 0.8354, 0.0011], ["Si", 0.5052, 0.0035, 0.0005], ["Si", 0.665, 0.3362, 0.9977], ["Si", 0.8371, 0.6721, 0.0003], ["Si", 0.8376, 0.1739, 0.001], ["C", 0.1706, 0.671, 0.0141], ["C", 0.3366, 0.0035, 0.0131], ["C", 0.1697, 0.1702, 0.0148], ["C", 0.3368, 0.5053, 0.013], ["C", 0.5037, 0.8371, 0.0146], ["C", 0.5033, 0.3384, 0.0141], ["C", 0.6702, 0.6704, 0.0143], ["C", 0.8369, 0.0039, 0.0129], ["C", 0.6694, 0.1724, 0.0132], ["C", 0.8354, 0.5023, 0.0116], ["C", 0.0023, 0.8358, 0.0146], ["C", 0.0033, 0.3388, 0.0138], ["Si", 0.1671, 0.6671, 0.0549], ["Si", 0.3338, 0.0004, 0.0548], ["Si", 0.1671, 0.1672, 0.0553], ["Si", 0.3338, 0.5009, 0.0546], ["Si", 0.5003, 0.8338, 0.0552], ["Si", 0.5009, 0.3344, 0.055], ["Si", 0.6672, 0.667, 0.0552], ["Si", 0.8339, 0.0007, 0.0548], ["Si", 0.6671, 0.1682, 0.0546], ["Si", 0.8335, 0.5, 0.0539], ["Si", 0.0003, 0.8334, 0.0553], ["Si", 0.0005, 0.3346, 0.0548], ["C", 0.1667, 0.5, 0.0684], ["C", 0.3333, 0.8333, 0.0684], ["C", 0.1667, 1.0, 0.0684], ["C", 0.3333, 0.3333, 0.0684], ["C", 0.5, 0.6667, 0.0684], ["C", 0.5, 0.1667, 0.0684], ["C", 0.6667, 0.5, 0.0684], ["C", 0.8333, 0.8333, 0.0684], ["C", 0.6667, 1.0, 0.0684], ["C", 0.8333, 0.3333, 0.0684], ["C", 0.0, 0.6667, 0.0684], ["C", 0.0, 0.1667, 0.0684], ["Si", 0.1667, 0.5, 0.1097], ["Si", 0.3333, 0.8333, 0.1097], ["Si", 0.1667, 1.0, 0.1097], ["Si", 0.3333, 0.3333, 0.1097], ["Si", 0.5, 0.6667, 0.1097], ["Si", 0.5, 0.1667, 0.1097], ["Si", 0.6667, 0.5, 0.1097], ["Si", 0.8333, 0.8333, 0.1097], ["Si", 0.6667, 1.0, 0.1097], ["Si", 0.8333, 0.3333, 0.1097], ["Si", 0.0, 0.6667, 0.1097], ["Si", 0.0, 0.1667, 0.1097], ["C", 0.1667, 0.6667, 0.1234], ["C", 0.3333, 0.0, 0.1234], ["C", 0.1667, 0.1667, 0.1234], ["C", 0.3333, 0.5, 0.1234], ["C", 0.5, 0.8333, 0.1234], ["C", 0.5, 0.3333, 0.1234], ["C", 0.6667, 0.6667, 0.1234], ["C", 0.8333, 0.0, 0.1234], ["C", 0.6667, 0.1667, 0.1234], ["C", 0.8333, 0.5, 0.1234], ["C", 0.0, 0.8333, 0.1234], ["C", 0.0, 0.3333, 0.1234], ["Si", 0.1667, 0.6667, 0.1645], ["Si", 0.3333, 0.0, 0.1645], ["Si", 0.1667, 0.1667, 0.1645], ["Si", 0.3333, 0.5, 0.1645], ["Si", 0.5, 0.8333, 0.1645], ["Si", 0.5, 0.3333, 0.1645], ["Si", 0.6667, 0.6667, 0.1645], ["Si", 0.8333, 0.0, 0.1645], ["Si", 0.6667, 0.1667, 0.1645], ["Si", 0.8333, 0.5, 0.1645], ["Si", 0.0, 0.8333, 0.1645], ["Si", 0.0, 0.3333, 0.1645], ["C", 1.0, 0.5, 0.1781], ["C", 0.1667, 0.8333, 0.1781], ["C", 0.0, 0.0, 0.1781], ["C", 0.1667, 0.3333, 0.1781], ["C", 0.3333, 0.6667, 0.1781], ["C", 0.3333, 0.1667, 0.1781], ["C", 0.5, 0.5, 0.1781], ["C", 0.6667, 0.8333, 0.1781], ["C", 0.5, 1.0, 0.1781], ["C", 0.6667, 0.3333, 0.1781], ["C", 0.8333, 0.6667, 0.1781], ["C", 0.8333, 0.1667, 0.1781], ["Si", 1.0, 0.5, 0.2194], ["Si", 0.1667, 0.8333, 0.2194], ["Si", 0.0, 0.0, 0.2194], ["Si", 0.1667, 0.3333, 0.2194], ["Si", 0.3333, 0.6667, 0.2194], ["Si", 0.3333, 0.1667, 0.2194], ["Si", 0.5, 0.5, 0.2194], ["Si", 0.6667, 0.8333, 0.2194], ["Si", 0.5, 1.0, 0.2194], ["Si", 0.6667, 0.3333, 0.2194], ["Si", 0.8333, 0.6667, 0.2194], ["Si", 0.8333, 0.1667, 0.2194], ["C", 0.1667, 0.6667, 0.2331], ["C", 0.3333, 0.0, 0.2331], ["C", 0.1667, 0.1667, 0.2331], ["C", 0.3333, 0.5, 0.2331], ["C", 0.5, 0.8333, 0.2331], ["C", 0.5, 0.3333, 0.2331], ["C", 0.6667, 0.6667, 0.2331], ["C", 0.8333, 0.0, 0.2331], ["C", 0.6667, 0.1667, 0.2331], ["C", 0.8333, 0.5, 0.2331], ["C", 0.0, 0.8333, 0.2331], ["C", 0.0, 0.3333, 0.2331], ["H", 0.1667, 0.6667, 0.2564], ["H", 0.3333, 0.0, 0.2564], ["H", 0.1667, 0.1667, 0.2564], ["H", 0.3333, 0.5, 0.2564], ["H", 0.5, 0.8333, 0.2564], ["H", 0.5, 0.3333, 0.2564], ["H", 0.6667, 0.6667, 0.2564], ["H", 0.8333, 0.0, 0.2564], ["H", 0.6667, 0.1667, 0.2564], ["H", 0.8333, 0.5, 0.2564], ["H", 0.0, 0.8333, 0.2564], ["H", 0.0, 0.3333, 0.2564], ["Ga", 0.5611, 0.7249, 0.7459], ["O", 0.8045, 0.6601, 0.6321], ["O", 0.9199, 0.0941, 0.7592], ["O", 0.1815, 0.8339, 0.6334], ["O", 0.0904, 0.3297, 0.7909], ["Ga", 0.0901, 0.6733, 0.6609], ["O", 0.4851, 0.5299, 0.7552], ["O", 0.1517, 0.8252, 0.9652], ["O", 0.3336, 0.8221, 0.9182], ["Ta", 0.6597, 0.6588, 0.659], ["O", 0.7717, 0.166, 0.7985], ["O", 0.0349, 0.6965, 0.9164], ["O", 0.6293, 0.9613, 0.6805], ["O", 0.7728, 0.7305, 0.8646], ["Ta", 0.8846, 0.7503, 0.7163], ["O", 0.3558, 0.1687, 0.8615], ["O", 0.2102, 0.3489, 0.6861], ["O", 0.1589, 0.0113, 0.9153], ["O", 0.5076, 0.1261, 0.6813], ["O", 0.484, 0.6346, 0.6791], ["O", 0.0176, 0.1556, 0.9181], ["O", 0.7844, 0.353, 0.6905], ["O", 0.6567, 0.3319, 0.6331], ["Ta", 0.2949, 0.5303, 0.6641], ["O", 0.3745, 0.0131, 0.7356], ["O", 0.8411, 0.1824, 0.9648], ["O", 0.9862, 0.7647, 0.8282], ["O", 0.0023, 0.5253, 0.6336], ["Ta", 0.7767, 0.9967, 0.7923], ["Ga", 0.9223, 0.3335, 0.783], ["Ta", 0.4672, 0.3507, 0.7571], ["Ta", 0.8991, 0.8827, 0.8419], ["O", 0.5143, 0.9934, 0.9653], ["Ta", 0.9483, 0.5776, 0.835], ["O", 0.3398, 0.1882, 0.9657], ["Ta", 0.6139, 0.325, 0.6726], ["O", 0.5248, 0.5142, 0.9644], ["O", 0.9943, 0.7225, 0.6866], ["Ga", 0.4208, 0.3057, 0.8293], ["O", 0.0471, 0.8936, 0.7354], ["Ga", 0.2098, 0.9438, 0.7136], ["O", 0.4945, 0.9932, 0.6307], ["Ga", 0.7987, 0.4165, 0.7275], ["O", 0.3329, 0.2869, 0.9172], ["O", 0.0155, 0.0471, 0.636], ["Ga", 0.1677, 0.6589, 0.9392], ["O", 0.3276, 0.6526, 0.6306], ["Ga", 0.1745, 0.1808, 0.9464], ["O", 0.3161, 0.1346, 0.6319], ["Ta", 0.116, 0.1742, 0.7827], ["Ta", 0.671, 0.6805, 0.936], ["O", 0.785, 0.4802, 0.8569], ["O", 0.9092, 0.3443, 0.7436], ["O", 0.9194, 0.1281, 0.6928], ["O", 0.2613, 0.2218, 0.7536], ["Ga", 0.3547, 0.9895, 0.6533], ["Ta", 0.2241, 0.2085, 0.6634], ["O", 0.6418, 0.3284, 0.9622], ["Ta", 0.4962, 0.8551, 0.9361], ["O", 0.6665, 0.0804, 0.7335], ["O", 0.856, 0.5953, 0.74], ["Ga", 0.6544, 0.5357, 0.8719], ["Ta", 0.7992, 0.0064, 0.663], ["O", 0.6309, 0.5082, 0.9135], ["O", 0.205, 0.3526, 0.6327], ["O", 0.0283, 0.518, 0.9636], ["O", 0.5173, 0.3275, 0.7945], ["O", 0.678, 0.0093, 0.916], ["O", 0.8448, 0.821, 0.9188], ["O", 0.819, 0.1449, 0.6335], ["O", 0.6807, 0.8349, 0.6321], ["O", 0.536, 0.7127, 0.9171], ["O", 0.1936, 0.5307, 0.9134], ["O", 0.4225, 0.3139, 0.6732], ["O", 0.2957, 0.8721, 0.6863], ["O", 0.0282, 0.0041, 0.9654], ["O", 0.4498, 0.7843, 0.7279], ["O", 0.0364, 0.0192, 0.8659], ["O", 0.9667, 0.9892, 0.8018], ["O", 0.6835, 0.5366, 0.6848], ["Ta", 0.217, 0.1643, 0.8845], ["O", 0.9012, 0.319, 0.8977], ["O", 0.8389, 0.6956, 0.9644], ["Ta", 0.855, 0.167, 0.9252], ["O", 0.5102, 0.5248, 0.6309], ["O", 0.8074, 0.8317, 0.6788], ["O", 0.3442, 0.6955, 0.9644], ["Ga", 0.4985, 0.3461, 0.9424], ["Ta", 0.0942, 0.426, 0.883], ["O", 0.1658, 0.3262, 0.9654], ["O", 0.6544, 0.8206, 0.9652], ["O", 0.0947, 0.5538, 0.8543], ["Ta", 0.0206, 0.8389, 0.9351], ["O", 0.7605, 0.9396, 0.8329], ["O", 0.74, 0.7796, 0.7334], ["O", 0.1751, 0.3158, 0.8709], ["O", 0.2369, 0.2099, 0.8138], ["O", 0.1793, 0.0566, 0.6873], ["Ga", 0.86, 0.1628, 0.7269], ["O", 0.5938, 0.3351, 0.7321], ["Ta", 0.4949, 0.9644, 0.7131], ["O", 0.9248, 0.4894, 0.8001], ["O", 0.6118, 0.841, 0.7796], ["O", 0.1793, 0.5873, 0.6813], ["O", 0.4949, 0.4645, 0.8509]]}, "structure_after_r2scan": {"lattice_angstrom": [[9.228, 5.328, 0.0], [-9.228, 5.328, 0.0], [0.0, 0.0, 45.91]], "sites_fractional": [["Si", 0.001, 0.5079, 0.5996], ["Si", 0.1664, 0.8327, 0.5967], ["Si", 0.0036, 0.0095, 0.6], ["Si", 0.1728, 0.3382, 0.5967], ["Si", 0.3327, 0.6659, 0.5958], ["Si", 0.3313, 0.1625, 0.5956], ["Si", 0.5011, 0.5033, 0.595], ["Si", 0.6682, 0.8334, 0.596], ["Si", 0.4998, 0.9987, 0.5956], ["Si", 0.6648, 0.333, 0.5976], ["Si", 0.8297, 0.6667, 0.5971], ["Si", 0.8308, 0.1646, 0.5982], ["C", 0.1665, 0.6676, 0.5829], ["C", 0.3323, 0.9984, 0.5822], ["C", 0.1678, 0.1691, 0.5834], ["C", 0.3345, 0.5016, 0.5819], ["C", 0.5012, 0.8325, 0.5829], ["C", 0.4987, 0.3326, 0.5837], ["C", 0.6672, 0.6683, 0.5818], ["C", 0.8353, 0.0017, 0.5838], ["C", 0.6676, 0.1685, 0.5836], ["C", 0.8319, 0.5001, 0.5842], ["C", 0.9996, 0.837, 0.5854], ["C", 0.0005, 0.336, 0.5862], ["Si", 0.1662, 0.6666, 0.5422], ["Si", 0.3328, 0.9993, 0.5417], ["Si", 0.1663, 0.1667, 0.5423], ["Si", 0.3334, 0.5001, 0.5415], ["Si", 0.5002, 0.8328, 0.542], ["Si", 0.4998, 0.333, 0.5422], ["Si", 0.6669, 0.6672, 0.5416], ["Si", 0.8342, 0.0002, 0.5426], ["Si", 0.6673, 0.1674, 0.5424], ["Si", 0.8331, 0.4997, 0.5427], ["Si", 0.9996, 0.8344, 0.5431], ["Si", 0.9998, 0.334, 0.5433], ["C", 0.1667, 0.5, 0.5285], ["C", 0.3333, 0.8333, 0.5285], ["C", 0.1667, 1.0, 0.5285], ["C", 0.3333, 0.3333, 0.5285], ["C", 0.5, 0.6667, 0.5285], ["C", 0.5, 0.1667, 0.5285], ["C", 0.6667, 0.5, 0.5285], ["C", 0.8333, 0.8333, 0.5285], ["C", 0.6667, 1.0, 0.5285], ["C", 0.8333, 0.3333, 0.5285], ["C", 0.0, 0.6667, 0.5285], ["C", 0.0, 0.1667, 0.5285], ["Si", 0.1667, 0.5, 0.4872], ["Si", 0.3333, 0.8333, 0.4872], ["Si", 0.1667, 1.0, 0.4872], ["Si", 0.3333, 0.3333, 0.4872], ["Si", 0.5, 0.6667, 0.4872], ["Si", 0.5, 0.1667, 0.4872], ["Si", 0.6667, 0.5, 0.4872], ["Si", 0.8333, 0.8333, 0.4872], ["Si", 0.6667, 1.0, 0.4872], ["Si", 0.8333, 0.3333, 0.4872], ["Si", 0.0, 0.6667, 0.4872], ["Si", 0.0, 0.1667, 0.4872], ["C", 0.1667, 0.6667, 0.4735], ["C", 0.3333, 0.0, 0.4735], ["C", 0.1667, 0.1667, 0.4735], ["C", 0.3333, 0.5, 0.4735], ["C", 0.5, 0.8333, 0.4735], ["C", 0.5, 0.3333, 0.4735], ["C", 0.6667, 0.6667, 0.4735], ["C", 0.8333, 0.0, 0.4735], ["C", 0.6667, 0.1667, 0.4735], ["C", 0.8333, 0.5, 0.4735], ["C", 0.0, 0.8333, 0.4735], ["C", 0.0, 0.3333, 0.4735], ["Si", 0.1667, 0.6667, 0.4324], ["Si", 0.3333, 0.0, 0.4324], ["Si", 0.1667, 0.1667, 0.4324], ["Si", 0.3333, 0.5, 0.4324], ["Si", 0.5, 0.8333, 0.4324], ["Si", 0.5, 0.3333, 0.4324], ["Si", 0.6667, 0.6667, 0.4324], ["Si", 0.8333, 0.0, 0.4324], ["Si", 0.6667, 0.1667, 0.4324], ["Si", 0.8333, 0.5, 0.4324], ["Si", 0.0, 0.8333, 0.4324], ["Si", 0.0, 0.3333, 0.4324], ["C", 1.0, 0.5, 0.4188], ["C", 0.1667, 0.8333, 0.4188], ["C", 0.0, 0.0, 0.4188], ["C", 0.1667, 0.3333, 0.4188], ["C", 0.3333, 0.6667, 0.4188], ["C", 0.3333, 0.1667, 0.4188], ["C", 0.5, 0.5, 0.4188], ["C", 0.6667, 0.8333, 0.4188], ["C", 0.5, 1.0, 0.4188], ["C", 0.6667, 0.3333, 0.4188], ["C", 0.8333, 0.6667, 0.4188], ["C", 0.8333, 0.1667, 0.4188], ["Si", 1.0, 0.5, 0.3775], ["Si", 0.1667, 0.8333, 0.3775], ["Si", 0.0, 0.0, 0.3775], ["Si", 0.1667, 0.3333, 0.3775], ["Si", 0.3333, 0.6667, 0.3775], ["Si", 0.3333, 0.1667, 0.3775], ["Si", 0.5, 0.5, 0.3775], ["Si", 0.6667, 0.8333, 0.3775], ["Si", 0.5, 1.0, 0.3775], ["Si", 0.6667, 0.3333, 0.3775], ["Si", 0.8333, 0.6667, 0.3775], ["Si", 0.8333, 0.1667, 0.3775], ["C", 0.1667, 0.6667, 0.3638], ["C", 0.3333, 0.0, 0.3638], ["C", 0.1667, 0.1667, 0.3638], ["C", 0.3333, 0.5, 0.3638], ["C", 0.5, 0.8333, 0.3638], ["C", 0.5, 0.3333, 0.3638], ["C", 0.6667, 0.6667, 0.3638], ["C", 0.8333, 0.0, 0.3638], ["C", 0.6667, 0.1667, 0.3638], ["C", 0.8333, 0.5, 0.3638], ["C", 0.0, 0.8333, 0.3638], ["C", 0.0, 0.3333, 0.3638], ["H", 0.1667, 0.6667, 0.3405], ["H", 0.3333, 0.0, 0.3405], ["H", 0.1667, 0.1667, 0.3405], ["H", 0.3333, 0.5, 0.3405], ["H", 0.5, 0.8333, 0.3405], ["H", 0.5, 0.3333, 0.3405], ["H", 0.6667, 0.6667, 0.3405], ["H", 0.8333, 0.0, 0.3405], ["H", 0.6667, 0.1667, 0.3405], ["H", 0.8333, 0.5, 0.3405], ["H", 0.0, 0.8333, 0.3405], ["H", 0.0, 0.3333, 0.3405], ["Si", 0.0035, 0.5005, 0.9986], ["Si", 0.1637, 0.8298, 0.0008], ["Si", 0.0025, 0.9973, 0.0006], ["Si", 0.1647, 0.3301, 0.9999], ["Si", 0.3333, 0.6676, 0.0004], ["Si", 0.3332, 0.1667, 0.0012], ["Si", 0.5, 0.4984, 0.0005], ["Si", 0.6632, 0.8283, 0.0004], ["Si", 0.5014, 0.9976, 0.0001], ["Si", 0.6604, 0.3301, 0.9972], ["Si", 0.8321, 0.6657, 0.0003], ["Si", 0.8337, 0.1681, 0.001], ["C", 0.1671, 0.6661, 0.0141], ["C", 0.3333, 0.9984, 0.0129], ["C", 0.1659, 0.1646, 0.0145], ["C", 0.3329, 0.4994, 0.0127], ["C", 0.5003, 0.8319, 0.0143], ["C", 0.4994, 0.3328, 0.014], ["C", 0.6658, 0.6646, 0.014], ["C", 0.8329, 0.998, 0.0124], ["C", 0.6658, 0.1671, 0.0129], ["C", 0.8317, 0.497, 0.0114], ["C", 0.9982, 0.8305, 0.0144], ["C", 1.0, 0.3332, 0.0137], ["Si", 0.1666, 0.6664, 0.0549], ["Si", 0.3333, 0.9994, 0.0546], ["Si", 0.1664, 0.1663, 0.0551], ["Si", 0.3332, 0.4998, 0.0545], ["Si", 0.4999, 0.8329, 0.0551], ["Si", 0.5003, 0.3334, 0.0549], ["Si", 0.6663, 0.6661, 0.055], ["Si", 0.8332, 0.9995, 0.0546], ["Si", 0.6665, 0.1674, 0.0545], ["Si", 0.8327, 0.4989, 0.0538], ["Si", 0.9996, 0.8326, 0.0552], ["Si", 0.0001, 0.3337, 0.0547], ["C", 0.1667, 0.5, 0.0684], ["C", 0.3333, 0.8333, 0.0684], ["C", 0.1667, 1.0, 0.0684], ["C", 0.3333, 0.3333, 0.0684], ["C", 0.5, 0.6667, 0.0684], ["C", 0.5, 0.1667, 0.0684], ["C", 0.6667, 0.5, 0.0684], ["C", 0.8333, 0.8333, 0.0684], ["C", 0.6667, 1.0, 0.0684], ["C", 0.8333, 0.3333, 0.0684], ["C", 0.0, 0.6667, 0.0684], ["C", 0.0, 0.1667, 0.0684], ["Si", 0.1667, 0.5, 0.1097], ["Si", 0.3333, 0.8333, 0.1097], ["Si", 0.1667, 1.0, 0.1097], ["Si", 0.3333, 0.3333, 0.1097], ["Si", 0.5, 0.6667, 0.1097], ["Si", 0.5, 0.1667, 0.1097], ["Si", 0.6667, 0.5, 0.1097], ["Si", 0.8333, 0.8333, 0.1097], ["Si", 0.6667, 1.0, 0.1097], ["Si", 0.8333, 0.3333, 0.1097], ["Si", 0.0, 0.6667, 0.1097], ["Si", 0.0, 0.1667, 0.1097], ["C", 0.1667, 0.6667, 0.1234], ["C", 0.3333, 0.0, 0.1234], ["C", 0.1667, 0.1667, 0.1234], ["C", 0.3333, 0.5, 0.1234], ["C", 0.5, 0.8333, 0.1234], ["C", 0.5, 0.3333, 0.1234], ["C", 0.6667, 0.6667, 0.1234], ["C", 0.8333, 0.0, 0.1234], ["C", 0.6667, 0.1667, 0.1234], ["C", 0.8333, 0.5, 0.1234], ["C", 0.0, 0.8333, 0.1234], ["C", 0.0, 0.3333, 0.1234], ["Si", 0.1667, 0.6667, 0.1645], ["Si", 0.3333, 0.0, 0.1645], ["Si", 0.1667, 0.1667, 0.1645], ["Si", 0.3333, 0.5, 0.1645], ["Si", 0.5, 0.8333, 0.1645], ["Si", 0.5, 0.3333, 0.1645], ["Si", 0.6667, 0.6667, 0.1645], ["Si", 0.8333, 0.0, 0.1645], ["Si", 0.6667, 0.1667, 0.1645], ["Si", 0.8333, 0.5, 0.1645], ["Si", 0.0, 0.8333, 0.1645], ["Si", 0.0, 0.3333, 0.1645], ["C", 1.0, 0.5, 0.1781], ["C", 0.1667, 0.8333, 0.1781], ["C", 0.0, 0.0, 0.1781], ["C", 0.1667, 0.3333, 0.1781], ["C", 0.3333, 0.6667, 0.1781], ["C", 0.3333, 0.1667, 0.1781], ["C", 0.5, 0.5, 0.1781], ["C", 0.6667, 0.8333, 0.1781], ["C", 0.5, 1.0, 0.1781], ["C", 0.6667, 0.3333, 0.1781], ["C", 0.8333, 0.6667, 0.1781], ["C", 0.8333, 0.1667, 0.1781], ["Si", 1.0, 0.5, 0.2194], ["Si", 0.1667, 0.8333, 0.2194], ["Si", 0.0, 0.0, 0.2194], ["Si", 0.1667, 0.3333, 0.2194], ["Si", 0.3333, 0.6667, 0.2194], ["Si", 0.3333, 0.1667, 0.2194], ["Si", 0.5, 0.5, 0.2194], ["Si", 0.6667, 0.8333, 0.2194], ["Si", 0.5, 1.0, 0.2194], ["Si", 0.6667, 0.3333, 0.2194], ["Si", 0.8333, 0.6667, 0.2194], ["Si", 0.8333, 0.1667, 0.2194], ["C", 0.1667, 0.6667, 0.2331], ["C", 0.3333, 0.0, 0.2331], ["C", 0.1667, 0.1667, 0.2331], ["C", 0.3333, 0.5, 0.2331], ["C", 0.5, 0.8333, 0.2331], ["C", 0.5, 0.3333, 0.2331], ["C", 0.6667, 0.6667, 0.2331], ["C", 0.8333, 0.0, 0.2331], ["C", 0.6667, 0.1667, 0.2331], ["C", 0.8333, 0.5, 0.2331], ["C", 0.0, 0.8333, 0.2331], ["C", 0.0, 0.3333, 0.2331], ["H", 0.1667, 0.6667, 0.2564], ["H", 0.3333, 0.0, 0.2564], ["H", 0.1667, 0.1667, 0.2564], ["H", 0.3333, 0.5, 0.2564], ["H", 0.5, 0.8333, 0.2564], ["H", 0.5, 0.3333, 0.2564], ["H", 0.6667, 0.6667, 0.2564], ["H", 0.8333, 0.0, 0.2564], ["H", 0.6667, 0.1667, 0.2564], ["H", 0.8333, 0.5, 0.2564], ["H", 0.0, 0.8333, 0.2564], ["H", 0.0, 0.3333, 0.2564], ["Ga", 0.5189, 0.692, 0.7452], ["O", 0.8049, 0.6606, 0.6323], ["O", 0.8658, 0.0377, 0.7562], ["O", 0.1763, 0.8366, 0.6327], ["O", 0.0593, 0.2498, 0.7851], ["Ga", 0.1008, 0.6828, 0.662], ["O", 0.4378, 0.4975, 0.7526], ["O", 0.1444, 0.8156, 0.9651], ["O", 0.325, 0.8054, 0.918], ["Ta", 0.6561, 0.6514, 0.6584], ["O", 0.7475, 0.1313, 0.798], ["O", 0.0259, 0.6756, 0.917], ["O", 0.6144, 0.9485, 0.6803], ["O", 0.7277, 0.6847, 0.8613], ["Ta", 0.8578, 0.7383, 0.7177], ["O", 0.303, 0.1147, 0.858], ["O", 0.1993, 0.3378, 0.6856], ["O", 0.1357, 0.9827, 0.9136], ["O", 0.4956, 0.1172, 0.6813], ["O", 0.4784, 0.622, 0.6791], ["O", 0.0063, 0.1416, 0.9173], ["O", 0.7726, 0.3395, 0.6921], ["O", 0.6513, 0.3278, 0.6338], ["Ta", 0.2876, 0.5222, 0.6642], ["O", 0.329, 0.9708, 0.7335], ["O", 0.8344, 0.1724, 0.9648], ["O", 0.9535, 0.7237, 0.8282], ["O", 0.0053, 0.5343, 0.6343], ["Ta", 0.7371, 0.9543, 0.7914], ["Ga", 0.9108, 0.2907, 0.7834], ["Ta", 0.4312, 0.3229, 0.7531], ["Ta", 0.8632, 0.8435, 0.8403], ["O", 0.508, 0.9835, 0.9647], ["Ta", 0.9225, 0.5399, 0.8353], ["O", 0.3322, 0.1783, 0.9652], ["Ta", 0.6043, 0.3168, 0.6735], ["O", 0.516, 0.5006, 0.9639], ["O", 0.0126, 0.7402, 0.6913], ["Ga", 0.3629, 0.2412, 0.8242], ["O", 0.0147, 0.9002, 0.7378], ["Ga", 0.1689, 0.9092, 0.7104], ["O", 0.4938, 0.9921, 0.6302], ["Ga", 0.7811, 0.4001, 0.7291], ["O", 0.3123, 0.2572, 0.9152], ["O", 0.0168, 0.047, 0.6357], ["Ga", 0.1624, 0.6412, 0.9389], ["O", 0.3245, 0.648, 0.631], ["Ga", 0.1657, 0.1694, 0.9458], ["O", 0.3155, 0.1363, 0.6315], ["Ta", 0.071, 0.0872, 0.7729], ["Ta", 0.6562, 0.6586, 0.9345], ["O", 0.7524, 0.4399, 0.8552], ["O", 0.8826, 0.3167, 0.7451], ["O", 0.902, 0.1186, 0.6935], ["O", 0.2325, 0.1847, 0.7469], ["Ga", 0.3522, 0.9911, 0.6513], ["Ta", 0.2145, 0.1997, 0.6626], ["O", 0.6333, 0.3189, 0.9618], ["Ta", 0.4888, 0.8423, 0.9361], ["O", 0.6312, 0.0629, 0.7327], ["O", 0.8471, 0.5851, 0.7395], ["Ga", 0.6138, 0.4892, 0.8681], ["Ta", 0.7856, 0.9989, 0.6632], ["O", 0.6056, 0.4827, 0.9117], ["O", 0.2045, 0.3499, 0.6325], ["O", 0.0229, 0.508, 0.9637], ["O", 0.4731, 0.2955, 0.7907], ["O", 0.664, 0.9948, 0.9151], ["O", 0.8308, 0.7927, 0.9168], ["O", 0.8131, 0.1386, 0.6337], ["O", 0.6789, 0.8292, 0.6323], ["O", 0.5265, 0.6992, 0.9163], ["O", 0.1866, 0.5098, 0.9139], ["O", 0.4176, 0.3114, 0.6736], ["O", 0.2893, 0.8593, 0.6819], ["O", 0.0214, 0.994, 0.9646], ["O", 0.421, 0.7606, 0.7254], ["O", 0.9988, 0.9846, 0.8647], ["O", 0.9078, 0.9173, 0.7981], ["O", 0.6921, 0.5395, 0.6854], ["Ta", 0.1824, 0.1299, 0.883], ["O", 0.885, 0.3041, 0.8998], ["O", 0.8289, 0.6835, 0.9641], ["Ta", 0.8413, 0.1491, 0.9254], ["O", 0.5109, 0.5203, 0.6305], ["O", 0.8, 0.8253, 0.6803], ["O", 0.3378, 0.6837, 0.9644], ["Ga", 0.4852, 0.3287, 0.9413], ["Ta", 0.0782, 0.4016, 0.8845], ["O", 0.1607, 0.3165, 0.9648], ["O", 0.6443, 0.8064, 0.9643], ["O", 0.0691, 0.5276, 0.8573], ["Ta", 0.0069, 0.8159, 0.9352], ["O", 0.7275, 0.9047, 0.8325], ["O", 0.7011, 0.7397, 0.7343], ["O", 0.1473, 0.2858, 0.8687], ["O", 0.1907, 0.1138, 0.8047], ["O", 0.1727, 0.049, 0.6867], ["Ga", 0.8236, 0.1379, 0.7266], ["O", 0.5751, 0.3243, 0.7301], ["Ta", 0.4637, 0.941, 0.7115], ["O", 0.9205, 0.4472, 0.802], ["O", 0.5648, 0.8044, 0.7791], ["O", 0.1726, 0.5779, 0.682], ["O", 0.4492, 0.3972, 0.8483]]}, "definitions": "The barrier for holes is the channel's valence edge less the insulator's, and that for electrons is the insulator's conduction edge less the channel's. By our own rule, the glass's valence edge passes over one filled level for every 20 anions, which in oxides usually puts it 0.2 to 0.7 eV under the highest, and with nitrogen can put it further. Its conduction edge passes over up to as many empty levels that are spread over fewer than ten atoms.", "run_times": ["r²SCAN and HSE06 on the channel's crystal (8 atoms): 8 s on 16 vCPUs (Intel Xeon).", "melt, quench and vibrations of the glass with PET-MAD, 6 runs (105 atoms): 2,636 to 2,889 s each on 4 vCPUs (AMD EPYC).", "r²SCAN relaxation of the glass in the DFT code, 6 runs (105 atoms): 192 to 932 s each on 16 vCPUs (AMD EPYC, Intel Xeon).", "levels of the glass in the DFT code, once with HSE06 and twice with dielectric-dependent PBE0, 6 runs (105 atoms): 303 to 545 s each on 16 vCPUs (AMD EPYC, Intel Xeon).", "melt and quench of the insulator on the channel with PET-MAD, 10 runs (273 atoms): 771 to 1,525 s each on 16 vCPUs (AMD EPYC, Intel Xeon).", "r²SCAN relaxation of the stack in the DFT code, 10 runs (369 atoms): 169 to 576 s each on 16 vCPUs (AMD EPYC, Intel Xeon)."]}